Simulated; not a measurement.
{"formula": "Mg2RhAu3", "space_group": "Pm", "property": "relaxed structure and formation energy", "method": {"name": "r²SCAN", "program": "our DFT code", "known_error": "On alloys and other crystals with few anions or none in our tests, it missed measured formation enthalpies by 0.05 eV per atom and volumes by 1.5% on average. Its competing phases and elements may have used any of our builds. Put on one zero, their energies agreed within 0.13 meV per atom in nine of ten, but about one magnetic run in fifty ended in another state."}, "notes": ["A learned potential took the relaxation's first steps, and DFT finished it. No distortion of lower symmetry was looked for, except any that an order of spins or orbitals brings, so the crystal may be unstable against one.", "The values with spin–orbit coupling rest on a further run, with no atom moved. All the others leave it out. In our tests on six compounds, our DFT code and VASP differed by 0.01 eV per atom on average in the coupling's effect on the formation energy.", "The hull is built from a list of measured and predicted phases of these elements, in the same method. Most of those were relaxed by a learned potential and then loosely by DFT, which in a few left the potential's cell as it was.", "In our tests the cohesive energies of 22 transition metals missed by 0.4 eV per atom on average, and a compound carries its elements' errors in proportion.", "The states at the Fermi level are averaged over about 0.1 eV.", "A label such as Mg1 counts that element's sites, in the structure's order.", "The formation energy is relative to hcp Mg, fcc Rh and fcc Au.", "Our list of phases has no other structure of this formula, so none was compared."], "values": {"formation_energy_eV_per_atom": -0.374, "energy_above_hull_meV_per_atom": 94, "cohesive_energy_eV_per_atom": 3.56, "band_gap_eV": 0.0, "states_at_fermi_level_per_eV_per_atom": 0.43, "unenhanced_sommerfeld_coefficient_mJ_per_K2_per_mol_of_atoms": 1.01, "density_g_per_cm3": 12.3, "volume_Å3_per_atom": 16.7, "magnetic_order": "none", "formation_energy_with_spin_orbit_eV_per_atom": -0.385, "band_gap_with_spin_orbit_eV": 0.0, "states_at_fermi_level_with_spin_orbit_per_eV_per_atom": 0.44, "dimensions_of_bonding": 3, "is_polar": true, "nearest_neighbours_Å": {"Mg–Au": 2.74, "Mg–Rh": 2.78, "Rh–Au": 2.81}, "neighbours": {"Mg1": "3 Rh (1 at 2.78, 1 at 2.89 and 1 at 2.94 Å), 7 Au at 2.79 to 2.92 Å and 2 Mg at 3.02 Å [anticuboctahedron]", "Mg2": "8 Au at 2.74 to 2.97 Å, 2 Rh at 2.83 Å and 2 Mg at 3.02 Å [anticuboctahedron]", "Rh": "5 Mg at 2.78 to 2.94 Å and 7 Au at 2.81 to 2.92 Å [anticuboctahedron]", "Au1": "5 Mg at 2.80 to 2.92 Å, 3 Rh (1 at 2.84, 1 at 2.86 and 1 at 2.92 Å) and 4 Au (2 at 2.90 and 2 at 2.94 Å) [anticuboctahedron]", "Au2": "5 Mg at 2.74 to 2.96 Å, 5 Au at 2.85 to 2.90 Å and 2 Rh at 2.90 Å [anticuboctahedron]", "Au3": "2 Rh at 2.81 Å, 5 Mg at 2.82 to 2.97 Å and 5 Au at 2.85 to 2.94 Å [anticuboctahedron]"}, "lowest_mixture_of_other_formulas": [{"formula": "Mg2RhAu5", "space_group": "Pbam", "share_of_atoms": 0.667, "formation_energy_eV_per_atom": -0.408, "structure_is_by_analogy": true}, {"formula": "Mg2RhAu", "space_group": "P4/mmm", "share_of_atoms": 0.333, "formation_energy_eV_per_atom": -0.59, "structure_is_from": "OQMD"}], "energy_above_that_mixture_meV_per_atom": 94}, "structure": {"cell": {"a": 4.943, "b": 4.68, "c": 4.989, "beta": 119.73}, "sites": [["Mg", "1a", 0, 0, 0], ["Mg", "1b", 0.3845, 0.5, 0.9982], ["Rh", "1a", 0.6855, 0, 0.3332], ["Au", "1a", 0.3457, 0, 0.6742], ["Au", "1b", 0.0222, 0.5, 0.3157], ["Au", "1b", 0.693, 0.5, 0.649]], "relaxed_in": "r²SCAN", "before_relaxation": {"source": "a calculated one from the Open Quantum Materials Database", "space_group": "Pm", "cell": {"a": 4.972, "b": 4.715, "c": 5.013, "beta": 119.69}, "sites": [["Mg", "1a", 0, 0, 0], ["Mg", "1b", 0.387, 0.5, 0.9987], ["Rh", "1a", 0.6837, 0, 0.3325], ["Au", "1a", 0.3452, 0, 0.675], ["Au", "1b", 0.0254, 0.5, 0.3166], ["Au", "1b", 0.695, 0.5, 0.6497]]}}, "notes_on_the_results": {"notes": ["No lower state came from starting with parallel or opposed spins."]}, "run_times": {"relaxation_and_ground_state": ["The learned potential PET-MAD, first guess at the structure, which DFT may not use (6 atoms): 12 s on 4 vCPUs (Intel Xeon).", "Our DFT code, r²SCAN single point, 9 runs (6 atoms): from 10 s (336 k-points, light settings) to 33 s (900 k-points) on 4 vCPUs (AMD EPYC), summing to 2.7 min.", "Our DFT code, r²SCAN single point, 4 runs (12 atoms, spin-polarised, light settings): from 11 s (168 k-points) to 19 s (150 k-points) on 16 vCPUs (AMD EPYC), summing to 63 s.", "Our DFT code, r²SCAN relaxation (6 atoms, 384 k-points, 6 steps): 15 s on 16 vCPUs (AMD EPYC).", "Our DFT code, r²SCAN single point with band energies (6 atoms, 432 k-points, bands at 586 k-points): 13 s on 16 vCPUs (AMD EPYC).", "Our DFT code, r²SCAN single point with density of states (6 atoms, 180 k-points, 1,440-point k-mesh for the density of states): 11 s on 16 vCPUs (AMD EPYC).", "Our DFT code, r²SCAN+SOC single point with density of states (6 atoms, 180 k-points, 1,440-point k-mesh for the density of states): 42 s on 16 vCPUs (AMD EPYC).", "Together these used 50 vCPU-minutes."]}}